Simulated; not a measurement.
{"formula": "CaCuO2", "space_group": "P4/mmm", "property": "a calculation that gave no result", "of": {"calculation": "a search for hops corrected by DFT", "settings": {"ion": "O", "by": "vacancy", "directions": 1}}, "method": {"name": "a search for hops corrected by DFT, for the crystal as relaxed in r²SCAN", "program": "UPET 0.3.1, and the DFT code"}, "notes": ["The remaining notes are on the crystal's structure and ground state.", "A non-collinear magnetic order, of which none was calculated, may be lower.", "r²SCAN can choose the wrong magnetic order, or give one to a crystal that really has none."], "caution": "The crystal's structure or ground state is in some doubt; see the notes after the results.", "structure": {"cell": {"a": 3.837, "c": 3.162}, "sites": [["Ca", "1a", 0, 0, 0], ["Cu", "1d", 0.5, 0.5, 0.5], ["O", "2e", 0, 0.5, 0.5]], "relaxed_in": "r²SCAN", "starting_structure": "a calculated one from the Materials Project"}, "ground_state": {"method": "r²SCAN", "program": "dft", "energy_above_hull_meV_per_atom": 8, "magnetic_order": "antiferromagnetic"}, "notes_on_the_results": {"notes": ["No barrier is given for O by vacancies, since DFT didn't settle the saddle in 10 steps from the learned potential's structure. The search ran in the learned potential PET-OMat, in a supercell of 64 atoms that repeats every 9.9 Å, with the crystal's lattice held. The vacancy is made by removing O²⁻, against a uniform background charge. The crystal's gap is too narrow to tell whether the vacancy keeps that charge, or passes some of it to the bands. Energies are counted from the vacancy's lowest form, and the potential's values, with the same correction for the cell's size, are in brackets. Those values and all of the potential's other figures below come from structures that the potential relaxed and DFT didn't. The hop calculated in r²SCAN is one of 3.16 Å along c, with its saddle at 0.71 eV (0.60). DFT's steps broke off before they had settled the saddle at 0.71 eV, so that energy is only the last step's, and is no result. The potential's own energies, on structures that it relaxed and DFT didn't, give 0.60 eV. Taken as they stand, DFT's give a path along c at 0.71 eV, which includes −0.08 eV for the cell's size, from structures that the potential relaxed and DFT didn't. That figure comes from a run that broke down, so it is no result. In the supercell the potential has 0.67 eV for the saddle that limits its own easiest path, and on the same structures, with no atom moved, a second potential, MACE-MPA-0, has 0.64 eV.", "The remaining notes are on the crystal's structure and ground state.", "Learned potentials relaxed some other structures of this formula and put them higher, and DFT didn't calculate them, so one may still be lower.", "Without a U, the gap in r²SCAN of a compound with moments on an open d shell can be several times too narrow."]}, "run_times": {"this_calculation": ["The learned potential PET-OMat, relaxations and nudged elastic bands for a vacancy's hops, then single points of the smaller cell in MACE-MPA-0 (63 atoms, at least 4 paths, minima and saddles relaxed again with 255 atoms): 77 s on 16 vCPUs (Intel Xeon).", "The learned potential PET-OMat, finite-difference Hessian to precondition DFT's steps, 2 runs (63 atoms): 31 to 33 s each on 4 vCPUs (AMD EPYC).", "r²SCAN single point, 13 runs (63 atoms, 2×2×2 k-mesh, spin-polarised, charged cell): 26 to 49 s each on 16 vCPUs (AMD EPYC), summing to 7.5 min.", "Together these used 2.4 vCPU-hours."]}}